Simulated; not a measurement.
{"formula": "Ca3(AsO4)2", "space_group": "R-3m", "property": "orbital make-up of the electronic states", "method": {"name": "r²SCAN, with Löwdin's projections of the states", "program": "our DFT code", "known_error": "In our tests on 61 crystals, our DFT code and VASP agreed within 0.05 eV on a centre and 1 point on a share nine times in ten, but another choice of orbitals often changes a share by 10 to 60% of itself, and typically moves a centre by 0.1 eV, or by 0.3 for an early metal's d and 0.7 for a metal's p."}, "notes": ["Our DFT code projects the states on free atoms' orbitals, made orthogonal by Löwdin's method, and our own script averages over energy, so counts and shares are approximate.", "A shell's centre is the mean energy of the middle 80% of its filled states, over all its element's atoms, and its marks are the means around their 10% and 90% points. Its count includes its share of the bonds, so a formally empty shell has one too.", "What a shell has below the lowest energy that is counted, as in the 2s bands of N, O and F, is left out, so its count can be short.", "Energies are from the valence-band top, and states are counted down to −12 eV, or −17 for As 4s. A shell may have gaps between its marks, so its centre is a mean and needn't be a level. Weight in a distant band can pull a mark far out, and the centre too.", "The shares of the highest filled and the lowest empty state are means over any states that are degenerate with them. Those within 0.3 eV can differ, since a flatter band nearby can outweigh that state.", "The empty d shell of Ca is projected on for the shares, and not for the counts.", "The d shell of Ca is wide enough to take in part of the neighbours' states, so its weight in the filled states can be too high.", "The remaining notes are on the crystal's structure and ground state.", "The gap in r²SCAN is typically 20 to 30% too narrow, by our tests."], "caution": "Some of these results are doubtful; see the notes after them.", "structure": {"cell": {"a": 5.479, "c": 18.813}, "sites": [["Ca", "3a", 0, 0, 0], ["Ca", "6c", 0, 0, 0.1986], ["As", "6c", 0, 0, 0.4044], ["O", "6c", 0, 0, 0.3158], ["O", "18h", 0.1649, 0.8351, 0.1003]], "relaxed_in": "r²SCAN", "starting_structure": "a guess, made by putting other elements into another crystal's structure, and relaxing or resizing it with learned potentials"}, "values": {"filled_shells": {"As 4s": {"electrons_per_atom": 0.5, "centre_eV": -7.7, "lower_mark_eV": -8.0, "upper_mark_eV": -7.5}, "As 4p": {"electrons_per_atom": 1.2, "centre_eV": -4.27, "lower_mark_eV": -4.9, "upper_mark_eV": -3.0}, "O 2p": {"electrons_per_atom": 5.1, "centre_eV": -1.93, "lower_mark_eV": -5.0, "upper_mark_eV": -0.4}}, "shares_within_0.3_eV_of_the_valence_band_top_percent": {"O 2p": 98, "Ca 3d": 1, "the rest": 1}, "shares_within_0.3_eV_of_the_conduction_band_bottom_percent": {"O 2p": 18, "As 4s": 18, "Ca 3d": 1, "the rest": 63}, "shares_of_the_highest_filled_state_percent": {"O 2p": 99, "the rest": 1}, "shares_of_the_lowest_empty_state_percent": {"As 4s": 17, "O 2p": 15, "the rest": 67}}, "ground_state": {"method": "r²SCAN", "program": "our DFT code", "energy_above_hull_meV_per_atom": 24, "magnetic_order": "none"}, "notes_on_the_results": {"notes": ["The rest of the states lies in shells that aren't named, such as most elements' outer s, or in no orbital, as between the atoms. At the conduction-band bottom it is so large that the named shells are a poor description. Most metals' empty p shells aren't projected on, so their neighbours' counts and shares take in part of that weight.", "The remaining notes are on the crystal's structure and ground state.", "The crystal lies 24 meV per atom above another structure of this formula, one from the Materials Project in space group R3."]}, "run_times": {"this_property": ["Our DFT code, r²SCAN single point with density of states, 2 runs (13 atoms, 6×6×6 k-mesh, 12×12×12 k-mesh for the density of states): 11 to 12 s each on 16 vCPUs (AMD EPYC).", "Of these, the runs added for the analysis of the shells (methods run: r²SCAN) used 2.9 vCPU-minutes.", "Of these, the runs added for the analysis of the band edges (methods run: r²SCAN) used 3.2 vCPU-minutes.", "A calculation may also rest on runs that weren't added for it."]}}